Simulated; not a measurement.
{"formula": "Ni4ZnSn", "space_group": "C2/m", "property": "optical response and colour of a metal", "method": {"name": "r²SCAN", "program": "dft", "known_error": "In our tests on 21 metals, its reflectance near 633 nm missed the measured one by 4 percentage points in the median, but by 19 to 28 in copper, TiN and AuAl₂, and in an earlier test by 38 in VN."}, "notes": ["The spectrum is that of independent particles, without local fields or spin–orbit coupling. The free electrons' damping isn't calculated, but taken as 0.1 eV. The transitions between bands are smeared by 0.1 eV, and their lifetimes, which would smooth peaks and dips, are left out.", "A reflectance is a flat surface's at normal incidence, and the colour is that of its mirror reflection in daylight. They and ε are means over polarisations. The film is free-standing and has that mean ε, and the sunlight is AM1.5G. The sphere is far smaller than the wavelength, and a value for a range is a mean over photon energy.", "The lowest plasmon is taken as the first energy at which ε₁ rises through zero with an ε₂ under 2, or under 5 if that zero is sharp. The strongest peak of energy loss can lie far higher. Over 8 eV ε₁ often grazes zero, so the plasmon can be many eV wide, and another zero could have counted. Its energy hasn't been tested against measurement."], "structure": {"cell": {"a": 8.24, "b": 3.512, "c": 5.416, "beta": 109.03}, "sites": [["Ni", "4i", 0.3293, 0, 0.1537], ["Ni", "4i", 0.3339, 0, 0.6804], ["Zn", "2a", 0, 0, 0], ["Sn", "2c", 0, 0, 0.5]], "relaxed_in": "r²SCAN", "starting_structure": "a calculated one from the Alexandria database"}, "values": {"unscreened_plasma_energy_of_free_electrons_eV": 5.25, "least_unscreened_plasma_energy_over_polarisations_eV": 4.66, "polarisation_of_plasmon_and_onset": "in the direction in which the crystal conducts best", "lowest_plasmon_eV": 16.44, "interband_onset_eV": null, "reflectance_percent": {"450 nm": 44, "550 nm": 48, "633 nm": 57, "650 nm": 59}, "permittivity_at_633_nm": {"ε1": -5.9, "ε2": 12}, "interband_ε2": {"0.5 eV": 59, "0.75 eV": 37, "1 eV": 27, "1.25 eV": 22, "1.5 eV": 17, "2 eV": 11, "3 eV": 8.8, "5 eV": 9.8}, "plasmonic_quality_−ε1/ε2_at_633_nm": 0.5, "colour_CIELAB": {"L*": 76, "a*": 5, "b*": 7, "C*": 8}, "sunlight_absorbed_by_an_opaque_piece_percent": 38, "daylight_through_a_10_nm_film_percent": 38, "width_of_hyperbolic_range_eV": 0.0, "absorption_of_a_small_sphere_in_water_um2_per_um3": {"400 to 700 nm": 23, "700 to 1350 nm": 5.8}, "mean_interband_ε2_from_800_to_2500_nm": 30}, "ground_state": {"method": "r²SCAN", "program": "dft", "energy_above_hull_meV_per_atom": 104, "magnetic_order": "none"}, "notes_on_the_results": {"notes": ["The free electrons' plasma energy is 5.25 eV (5.7 at 9° from a, 5.3 along b and 4.7 nearly perpendicular to the ab plane). The plasmon is given for light polarised in the direction in which the crystal conducts best. That polarisation's ε₁ first rises through zero at 3.58 eV, but with an ε₂ of 8.2 that is too damped to count as a plasmon. The lowest zero that is sharp, or has little loss, is the plasmon at 16.44 eV.", "Up to 8 eV, the mean ε₂ of the transitions between bands has a local peak of 10 at 4.6 eV. For light polarised in the direction in which the crystal conducts best, the ε₂ of the transitions between bands is already over 1 at 0.3 eV, the lowest energy that is looked at, so no onset is given. A clear window, in which it stays under 1 just above the plasmon, is looked for only where the plasmon lies under 5 eV.", "At 633 nm, by axis, ε is −9.1 + 12i along b, −5.2 + 13i nearly perpendicular to the bc plane and −3.5 + 11i at 4° from c. Depending on the polarisation, the reflectance runs from 51 to 65%, a contrast of 13 points by the unrounded values.", "The absorption of a small sphere of it in water has no strong, clear peak between 0.5 and 5 eV. The sphere's plasmon needs ε₁ near −3.5 and a small ε₂.", "From 2.24 eV to 3.61 eV, ε₁ is negative for one polarisation and positive for another, and that is the widest of several such stretches. But to count as hyperbolic it has to be larger in size than ε₂ in both, and no such range is 0.05 eV wide. Within that stretch it comes nearest at 2.74 eV, where ε is −1.7 + 8.9i along b and 1.8 + 9.6i along c."]}, "run_times": {"this_property": ["r²SCAN single point with independent-particle optics (6 atoms, 972 k-points, 96 bands, k·p interpolation between the k-points): 3.2 min on 4 vCPUs (Intel Xeon)."]}}